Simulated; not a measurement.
{"formula": "Li4CrSiO6", "space_group": "C2", "property": "band gap", "method": {"name": "HSE06, without phonons or spin–orbit coupling", "program": "dft", "known_error": "In our tests on 44 magnetic insulators of 3d metals, HSE06 missed the measured gap, mostly an edge of absorption, by 0.7 eV on average, and was usually too wide."}, "notes": ["Coordinates of k are in the reciprocal axes of the conventional cell.", "The remaining notes are on the crystal's structure and ground state.", "r²SCAN+U can choose the wrong magnetic order, or give one to a crystal that really has none."], "caution": "The crystal's structure or ground state is in some doubt; see the notes after the results.", "structure": {"cell": {"a": 4.895, "b": 8.338, "c": 4.989, "beta": 110.11}, "sites": [["Li", "2a", 0, 0, 0], ["Li", "2a", 0, 0.3171, 0], ["Li", "2a", 0, 0.6524, 0], ["Li", "2b", 0, 0.1507, 0.5], ["Cr", "2b", 0, 0.4817, 0.5], ["Si", "2b", 0, 0.8229, 0.5], ["O", "4c", 0.2092, 0.6647, 0.7189], ["O", "4c", 0.2319, 0.8356, 0.2839], ["O", "4c", 0.2393, 0.9693, 0.7208]], "relaxed_in": "r²SCAN+U (U = 1 eV on Cr)", "starting_structure": "a calculated one from the Open Quantum Materials Database"}, "values": {"band_gap_eV": 2.41, "gap_type": "direct", "valence_top_at": "zone-boundary point k = (0, 1, 0)", "conduction_bottom_at": "zone-boundary point k = (0, 1, 0)", "least_direct_gap_eV": 2.41, "sizes_of_the_largest_moments_within_atomic_spheres_μB": {"Cr": 1.68}}, "ground_state": {"method": "r²SCAN+U", "program": "dft", "energy_above_hull_meV_per_atom": 53, "band_gap_eV": 0.79, "magnetic_order": "ferromagnetic", "kind_of_order_is_decided_in_this_method": false}, "notes_on_the_results": {"notes": ["Both edges belong to the majority spin.", "The remaining notes are on the crystal's structure and ground state.", "The magnetic order is undecided, since the lowest states are too close to rank with confidence.", "The gap depends on the order: in r²SCAN+U and on the same k-points, another state, with opposed spins and no net moment, has a gap that is 0.23 eV wider."]}, "run_times": {"this_property": ["HSE06 single point with band energies (12 atoms, 84 k-points, bands at 4 k-points, spin-polarised): 60 s on 16 vCPUs (Intel Xeon)."]}}